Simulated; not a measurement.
{"material": "amorphous SiO₂/largely crystalline HfO₂ with an oxide layer of 50% B and 50% La", "family": "dipole layers between amorphous silica and largely crystalline hafnia", "design": {"dopant": "B", "codopant": "La", "share": 50}, "added_cations_1e14_per_cm2": {"B": 3.63, "La": 3.63}, "method": "Learned potentials made this structure. NEP89 quenched the two films, and PET-MAD relaxed them, and then, with every mass set to 25 u, melted the middle of the stack at 5000 K, held it at 3200 K for 4.5 ps, cooled it to 1400 K in 9 ps and then to 100 K, and relaxed it. r²SCAN at 500 eV (PAW, Γ point, dipole correction) then relaxed it for up to 12 steps, towards 0.12 eV/Å. Atoms tagged 0 stayed where the potentials put them, and those tagged 2 moved as one body. The undoped stacks' and crystalline oxides' values were calculated beforehand in the DFT code, with the same PAW files. A threshold shift is the vacuum step of a blank, which is the same stack with a layer of HfO₂, less this stack's.", "check_against_measurements": "This method missed its check: for six elements, differences between mean shifts were 0.32 V off, where 0.25 was allowed and predicting no change gives 0.44. That supports a large change's direction, and not its size. The other quantities are unchecked.", "limits": "There is no silicon channel, gate metal or fixed charge, and the layer was put at the interface by hand. The potentials have no explicit long-range electrostatics. PET-MAD's energies favour large dipoles more than r²SCAN's do, so it probably exaggerates differences between layers. The slab's free faces can set its gap. The melt's height is fixed by an assumed volume for each oxide, which the added thickness mostly repeats.", "note": "This is one small glass. Its step scatters from glass to glass by 0.6 to 1.2 V, depending on the layer, so only the mean of many is a prediction. A state's shares are as the DFT code divides it among the atoms, and another division would give other shares.", "zero_of_the_shifts": "The blank only adds HfO₂ to HfO₂, which should shift nothing, yet its vacuum step lies 0.26 ± 0.05 V from that of the stack with no layer, for an unknown cause. So the zero of these shifts is unsure by about that much, and those from the blank were mostly more negative than the measured ones.", "threshold_shift_of_all_cells_V": {"mean": -0.439, "standard_error": 0.071, "cells": 127, "mean_from_the_stack_with_no_layer": -0.179}, "r2SCAN": {"vacuum_step_hafnia_less_silica_eV": -0.094, "slab_gap_eV": 4.04, "highest_filled_state_shares": {"O": 0.95, "Si": 0.0, "Hf": 0.04, "La": 0.0, "B": 0.0}, "lowest_empty_state_shares": {"O": 0.62, "Si": 0.37, "Hf": 0.0, "La": 0.01, "B": 0.0}, "threshold_shift_V": -0.872, "largest_force_left_eV_per_angstrom": 0.113, "dopants": {"B": {"effective_coordination_number": 2.95, "oxygen_bond_angstrom": 1.367, "share_of_its_oxygens_on_Si": 0.64, "share_of_its_oxygens_on_Hf": 0.18}, "La": {"effective_coordination_number": 5.32, "oxygen_bond_angstrom": 2.392, "share_of_its_oxygens_on_Si": 0.3, "share_of_its_oxygens_on_Hf": 0.65}}, "Si_O_Si_bridges": 42, "oxygens_on_one_Si": 12, "O_O_bonds": 0}, "HSE06_on_that_structure": {"vacuum_step_hafnia_less_silica_eV": -0.125, "slab_gap_eV": 4.978}, "structure_from_the_learned_potentials": {"cell_angstrom": [10.5, 10.5, 29.0], "elements": "O Si Si Si O O O Si O O O O O O O Si O O Si Si O O Si O O Si O O Si O Si O Si O Si O O O Si O O O O O Si Si O O O Si O O O O Si O O Si O O O O O Si O Si O Si Si Si O O O O Hf O O O Hf Hf O Hf O Hf Hf O O Hf O O O O Hf O O O O Hf Hf O O O Hf O O Hf O O O O Hf O Hf Hf O O Hf Hf Hf O O O O O O O O O Hf O O Hf Hf Hf Hf O O O O Hf O O O O La O O La La O B O O O O B O O B La O O O B", "tags": "00010101100101010011101101110001011110000001000010010101011110101100010112121211111222221212111212222222112122211212121121221211112122121122211111111111111111111111", "positions_angstrom": [[7.743, 0.365, 5.526], [9.655, 6.299, 8.145], [7.18, 1.645, 6.402], [8.735, 6.736, 11.162], [1.966, 5.513, 5.728], [2.364, 3.403, 9.614], [10.245, 7.582, 7.36], [2.366, 9.839, 10.259], [2.117, 0.912, 10.717], [6.762, 8.245, 5.332], [7.498, 1.3, 7.98], [0.007, 2.46, 10.553], [8.402, 5.485, 7.495], [5.581, 1.012, 11.243], [0.429, 5.288, 8.067], [9.882, 1.776, 11.879], [3.124, 0.401, 6.753], [3.268, 7.054, 7.491], [10.497, 9.107, 12.053], [1.325, 3.392, 13.848], [4.6, 10.107, 12.878], [9.973, 4.476, 5.775], [3.708, 5.193, 13.257], [5.521, 7.954, 11.856], [5.882, 6.712, 7.319], [8.478, 5.512, 13.859], [7.166, 10.004, 12.656], [7.46, 10.23, 10.056], [1.796, 0.036, 7.623], [5.55, 1.588, 6.202], [4.544, 6.226, 8.077], [1.328, 8.914, 11.085], [3.195, 3.532, 8.169], [9.382, 6.489, 9.712], [5.556, 6.521, 11.102], [7.881, 4.058, 13.93], [7.401, 6.749, 13.931], [1.057, 1.199, 8.517], [6.973, 10.341, 8.528], [4.412, 6.795, 5.193], [4.245, 4.676, 7.695], [9.366, 8.758, 5.341], [4.045, 2.17, 8.278], [9.288, 5.842, 12.434], [7.913, 9.271, 5.921], [8.308, 4.665, 6.097], [7.144, 5.593, 5.294], [2.264, 9.379, 8.668], [9.495, 5.828, 15.125], [2.872, 6.86, 5.913], [5.365, 10.351, 8.17], [4.82, 6.504, 9.652], [7.734, 9.245, 7.57], [3.946, 9.82, 10.633], [6.051, 6.814, 5.708], [2.093, 4.652, 13.028], [7.751, 3.126, 6.071], [7.163, 0.571, 11.412], [10.153, 0.198, 12.014], [0.065, 2.62, 13.117], [5.812, 9.023, 18.106], [1.903, 3.441, 7.157], [7.162, 6.294, 10.981], [0.908, 4.65, 6.634], [4.658, 5.461, 11.959], [5.856, 9.063, 12.953], [0.64, 10.018, 6.652], [0.274, 8.526, 6.16], [4.538, 0.976, 7.32], [1.414, 2.083, 9.829], [1.712, 7.989, 5.523], [8.208, 1.773, 11.81], [0.601, 5.59, 18.004], [2.173, 5.744, 21.986], [10.009, 2.259, 19.687], [10.146, 2.249, 21.78], [8.717, 0.774, 19.351], [2.174, 9.245, 21.989], [7.158, 4.107, 18.444], [4.59, 5.776, 19.743], [6.05, 7.454, 20.135], [9.85, 5.799, 19.711], [3.527, 0.535, 19.648], [3.64, 9.244, 23.386], [6.304, 0.501, 22.284], [7.419, 2.252, 21.987], [4.891, 5.75, 21.802], [6.304, 7.498, 22.285], [0.406, 2.853, 17.893], [4.934, 0.498, 23.759], [3.471, 7.484, 19.977], [7.75, 4.001, 23.803], [9.749, 9.373, 19.59], [8.756, 3.905, 19.696], [0.824, 4.032, 20.169], [7.416, 9.25, 21.99], [3.241, 9.028, 18.108], [3.639, 2.243, 23.386], [8.896, 2.249, 23.367], [10.188, 7.499, 23.734], [7.748, 0.502, 23.802], [10.145, 5.748, 21.779], [3.638, 5.744, 23.384], [4.891, 9.249, 21.803], [3.485, 0.004, 15.847], [4.688, 2.201, 19.623], [2.491, 7.493, 23.803], [6.013, 8.517, 14.452], [2.492, 3.994, 23.802], [4.935, 7.495, 23.76], [1.06, 0.494, 22.267], [8.34, 0.907, 16.521], [1.957, 7.478, 18.443], [1.059, 3.994, 22.265], [6.025, 0.434, 20.06], [2.491, 0.493, 23.807], [9.884, 4.532, 16.67], [8.896, 5.748, 23.367], [2.145, 4.042, 18.576], [3.538, 3.977, 20.032], [10.19, 3.996, 23.735], [8.562, 5.77, 18.002], [10.187, 0.498, 23.735], [4.935, 3.997, 23.761], [0.589, 9.074, 18.207], [4.892, 2.251, 21.804], [6.038, 4.009, 20.174], [5.933, 5.709, 18.192], [4.581, 9.274, 19.714], [0.773, 7.306, 20.124], [2.174, 2.242, 21.989], [7.248, 7.448, 18.402], [1.059, 7.495, 22.265], [8.895, 9.248, 23.367], [7.14, 0.31, 17.954], [7.418, 5.749, 21.988], [9.2, 8.268, 11.487], [8.184, 3.573, 16.712], [7.749, 7.498, 23.801], [6.304, 4.0, 22.285], [10.144, 9.248, 21.78], [2.063, 7.537, 16.354], [0.688, 0.581, 20.065], [3.172, 5.737, 18.163], [4.309, 8.239, 16.196], [4.374, 3.887, 13.97], [6.855, 7.323, 16.253], [7.351, 2.073, 15.03], [1.17, 6.812, 14.488], [4.746, 1.856, 14.905], [4.621, 0.049, 11.557], [3.575, 6.495, 14.168], [0.826, 4.003, 15.255], [2.537, 2.322, 14.115], [8.739, 7.483, 19.898], [4.625, 0.693, 15.703], [6.2, 2.306, 18.171], [0.366, 8.623, 13.514], [6.868, 7.476, 14.945], [2.012, 0.5, 17.768], [3.283, 2.514, 17.97], [5.828, 0.336, 16.206], [8.329, 9.136, 18.116], [3.84, 2.685, 14.317]]}, "structure_after_r2SCAN": {"cell_angstrom": [10.5, 10.5, 29.0], "elements": "O Si Si Si O O O Si O O O O O O O Si O O Si Si O O Si O O Si O O Si O Si O Si O Si O O O Si O O O O O Si Si O O O Si O O O O Si O O Si O O O O O Si O Si O Si Si Si O O O O Hf O O O Hf Hf O Hf O Hf Hf O O Hf O O O O Hf O O O O Hf Hf O O O Hf O O Hf O O O O Hf O Hf Hf O O Hf Hf Hf O O O O O O O O O Hf O O Hf Hf Hf Hf O O O O Hf O O O O La O O La La O B O O O O B O O B La O O O B", "tags": "00010101100101010011101101110001011110000001000010010101011110101100010112121211111222221212111212222222112122211212121121221211112122121122211111111111111111111111", "positions_angstrom": [[7.743, 0.365, 5.526], [9.655, 6.299, 8.145], [7.18, 1.645, 6.402], [8.689, 6.607, 11.167], [1.966, 5.513, 5.728], [2.351, 3.38, 9.611], [10.245, 7.582, 7.36], [2.31, 9.798, 10.274], [2.091, 0.879, 10.723], [6.762, 8.245, 5.332], [7.498, 1.3, 7.98], [-0.039, 2.382, 10.533], [8.402, 5.485, 7.495], [5.526, 0.885, 11.309], [0.429, 5.288, 8.067], [9.827, 1.668, 11.848], [3.124, 0.401, 6.753], [3.268, 7.054, 7.491], [10.444, 8.999, 12.043], [1.279, 3.234, 13.819], [4.613, 9.938, 12.95], [9.973, 4.476, 5.775], [3.659, 5.048, 13.234], [5.546, 7.859, 11.807], [5.882, 6.712, 7.319], [8.37, 5.172, 13.788], [7.159, 9.901, 12.67], [7.419, 10.169, 10.052], [1.796, 0.036, 7.623], [5.55, 1.588, 6.202], [4.544, 6.226, 8.077], [1.215, 8.858, 10.994], [3.195, 3.532, 8.169], [9.369, 6.456, 9.709], [5.533, 6.404, 11.102], [7.917, 3.666, 13.81], [7.173, 6.294, 13.87], [1.057, 1.199, 8.517], [6.973, 10.341, 8.528], [4.412, 6.795, 5.193], [4.245, 4.676, 7.695], [9.366, 8.758, 5.341], [4.045, 2.17, 8.278], [9.211, 5.656, 12.408], [7.913, 9.271, 5.921], [8.308, 4.665, 6.097], [7.144, 5.593, 5.294], [2.264, 9.379, 8.668], [9.339, 5.529, 15.073], [2.872, 6.86, 5.913], [5.365, 10.351, 8.17], [4.794, 6.454, 9.651], [7.734, 9.245, 7.57], [3.86, 9.719, 10.728], [6.051, 6.814, 5.708], [2.048, 4.493, 12.993], [7.751, 3.126, 6.071], [7.117, 0.47, 11.429], [10.077, 0.087, 12.0], [0.038, 2.483, 13.07], [5.585, 8.602, 18.018], [1.903, 3.441, 7.157], [7.129, 6.148, 10.93], [0.908, 4.65, 6.634], [4.627, 5.338, 11.942], [5.882, 8.906, 12.965], [0.64, 10.018, 6.652], [0.274, 8.526, 6.16], [4.538, 0.976, 7.32], [1.397, 2.061, 9.843], [1.712, 7.989, 5.523], [8.161, 1.674, 11.755], [0.378, 5.196, 17.93], [1.9, 5.31, 21.902], [9.751, 1.848, 19.606], [9.873, 1.814, 21.695], [8.465, 0.364, 19.247], [1.901, 8.81, 21.905], [6.926, 3.683, 18.359], [4.352, 5.356, 19.658], [5.8, 7.03, 20.048], [9.618, 5.392, 19.636], [3.276, 0.132, 19.606], [3.367, 8.809, 23.302], [6.031, 0.066, 22.2], [7.146, 1.817, 21.903], [4.619, 5.315, 21.718], [6.031, 7.064, 22.201], [0.163, 2.445, 17.794], [4.662, 0.063, 23.675], [3.232, 7.082, 19.882], [7.477, 3.566, 23.719], [9.509, 8.949, 19.502], [8.505, 3.485, 19.612], [0.566, 3.6, 20.081], [7.144, 8.815, 21.905], [3.022, 8.66, 18.016], [3.367, 1.808, 23.302], [8.624, 1.814, 23.283], [9.916, 7.064, 23.65], [7.475, 0.067, 23.718], [9.872, 5.313, 21.695], [3.366, 5.309, 23.3], [4.618, 8.814, 21.719], [3.172, -0.169, 15.747], [4.443, 1.795, 19.543], [2.219, 7.058, 23.719], [6.06, 8.26, 14.407], [2.219, 3.559, 23.718], [4.662, 7.06, 23.676], [0.787, 0.059, 22.183], [8.062, 0.486, 16.416], [1.758, 7.081, 18.361], [0.787, 3.559, 22.18], [5.777, 0.007, 19.962], [2.218, 0.059, 23.723], [9.684, 4.168, 16.6], [8.624, 5.313, 23.283], [1.913, 3.633, 18.506], [3.279, 3.556, 19.974], [9.917, 3.561, 23.651], [8.341, 5.355, 17.919], [9.914, 0.064, 23.651], [4.662, 3.563, 23.676], [0.355, 8.652, 18.126], [4.62, 1.816, 21.719], [5.782, 3.578, 20.078], [5.71, 5.278, 18.123], [4.342, 8.87, 19.635], [0.535, 6.886, 20.032], [1.901, 1.808, 21.904], [7.01, 7.022, 18.327], [0.786, 7.06, 22.18], [8.622, 8.813, 23.283], [6.891, -0.117, 17.877], [7.146, 5.314, 21.904], [9.125, 8.136, 11.542], [7.982, 3.193, 16.614], [7.477, 7.064, 23.717], [6.031, 3.565, 22.201], [9.872, 8.814, 21.695], [1.92, 7.166, 16.285], [0.419, 0.158, 19.972], [2.938, 5.313, 18.105], [4.138, 8.068, 16.064], [4.318, 3.745, 13.98], [6.597, 6.877, 16.178], [7.146, 1.722, 14.966], [1.01, 6.564, 14.427], [4.589, 1.708, 15.017], [4.578, -0.087, 11.642], [3.489, 6.366, 14.105], [0.762, 3.813, 15.225], [2.485, 2.169, 14.055], [8.492, 7.066, 19.816], [4.35, 0.47, 15.678], [5.981, 1.884, 18.085], [0.391, 8.483, 13.466], [6.701, 7.075, 14.882], [1.753, 0.118, 17.743], [3.062, 2.112, 17.906], [5.502, -0.062, 16.149], [8.095, 8.715, 18.025], [3.758, 2.55, 14.344]]}, "run_times": ["melt and quench of 2 cells with the learned potential PET-MAD, 64 runs (164 atoms): 2,577 to 6,967 s each on 4 vCPUs (AMD EPYC, Intel Xeon).", "r²SCAN relaxation, 128 runs (164 atoms): 108 to 1,309 s each on 16 vCPUs (AMD EPYC, Intel Xeon).", "HSE06 single point, 4 runs (164 atoms): 462 to 639 s each on 16 vCPUs (AMD EPYC)."]}